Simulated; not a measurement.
{"formula": "Li2In(HPO4)(PO4)", "space_group": "P2_1", "property": "effective masses", "method": {"name": "r²SCAN without spin–orbit coupling or phonons, as the bare bands' conductivity masses, averaged over each edge's carriers at 300 K", "program": "The DFT code and BoltzTraP2 26.3.1", "known_error": "We have no test on bands as narrow as its holes', whose masses depend strongly on the functional, and whose real carriers often hop as small polarons, while in our tests the electrons' masses of 12 semiconductors were 8% off HSE06's."}, "notes": ["A carrier's mass is the harmonic mean over directions.", "The distance to the next band is the least at one k-point, among the states within 0.1 eV of the edge.", "Coordinates of k are in the reciprocal axes of the conventional cell.", "The remaining notes are on the crystal's structure and ground state.", "The gap in r²SCAN is typically 20 to 30% too narrow, by our tests."], "structure": {"cell": {"a": 4.824, "b": 8.247, "c": 7.757, "beta": 103.22}, "sites": [["Li", "2a", 0.1265, 0, 0.0936], ["Li", "2a", 0.3574, 0.7315, 0.4129], ["In", "2a", 0.2456, 0.3661, 0.2537], ["H", "2a", 0.2822, 0.348, 0.7624], ["P", "2a", 0.1133, 0.0165, 0.4759], ["P", "2a", 0.3906, 0.7111, 0.0189], ["O", "2a", 0.0102, 0.4339, 0.702], ["O", "2a", 0.113, 0.5469, 0.4152], ["O", "2a", 0.1645, 0.8307, 0.9239], ["O", "2a", 0.2504, 0.1787, 0.4438], ["O", "2a", 0.2562, 0.5518, 0.0574], ["O", "2a", 0.3401, 0.9014, 0.5833], ["O", "2a", 0.3799, 0.1852, 0.0856], ["O", "2a", 0.4789, 0.2899, 0.7951]], "relaxed_in": "r²SCAN", "starting_structure": "a calculated one from the Materials Project"}, "values": {"electron_mass_mₑ": 0.61, "electron_masses_by_direction_mₑ": {"along b": 0.56, "at 2° from [10−1]": 0.59, "at 26° from the normal to the bc plane": 0.68}, "electron_density_of_states_mass_mₑ": 0.6, "effective_density_of_conduction_states_at_300_K_per_cm3": 1.2e+19, "conduction_bottom_at": "Γ", "distance_to_the_next_conduction_band_eV": 1.35, "hole_mass_mₑ": 6.8, "hole_masses_by_direction_mₑ": {"at 7° from [101]": 3.4, "along b": 11, "at 20° from [10−1]": 21}, "hole_density_of_states_mass_mₑ": 13, "effective_density_of_valence_states_at_300_K_per_cm3": 1.2e+21, "valence_top_at": "zone-boundary point k = (0.5, 0, −0.5)", "distance_to_the_next_valence_band_eV": 0.0}, "ground_state": {"method": "r²SCAN", "program": "dft", "energy_above_hull_meV_per_atom": 0, "magnetic_order": "none"}, "run_times": {"this_property": ["r²SCAN single point with band energies, 5 runs (28 atoms, 45 k-points): from 26 s (bands at 63 k-points) to 1.7 min (bands at 320 k-points) on 16 vCPUs (Intel Xeon), summing to 4.3 min.", "BoltzTraP2, band interpolation and Boltzmann transport (28 atoms, 7 bands, 505 irreducible k-points): 6 s on 4 vCPUs (Intel Xeon).", "Together these used 69 vCPU-minutes."]}}